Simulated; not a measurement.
{"formula": "HfTeS4", "space_group": "P2/m", "property": "electric field gradients and quadrupole couplings", "method": {"name": "r²SCAN+rVV10", "program": "dft", "known_error": "In our tests on 74 crystals, 83 quadrupole couplings of various elements lay typically 10% from the measured ones, and within 25% four times in five, though small ones can be far off."}, "notes": ["The gradients are for atoms at rest. Vzz is the tensor's principal value of largest size. A coupling is the size of eQVzz/h, for the isotope's tabulated quadrupole moment Q (Stone, IAEA, INDC(NDS)-0833, 2021). A site's number counts its element's sites in the structure's order.", "Spin–orbit coupling is left out, which can move the gradients at and beside Hf and Te. In our tests it moved some heavy elements' by next to nothing, and Bi's in Bi₂Se₃ by over half.", "The remaining notes are on the crystal's structure and ground state.", "The gap in r²SCAN+rVV10 is typically 20 to 30% too narrow, by our tests."], "caution": "Some of these results are doubtful; see the notes after them.", "structure": {"cell": {"a": 6.539, "b": 3.701, "c": 5.867, "beta": 90.68}, "sites": [["Hf", "1a", 0, 0, 0], ["Te", "1e", 0.5, 0.5, 0], ["S", "2m", 0.3213, 0, 0.2512], ["S", "2n", 0.1575, 0.5, 0.7565]], "relaxed_in": "r²SCAN+rVV10", "starting_structure": "a calculated one from the Alexandria database"}, "values": {"sites": {"Hf": {"Vzz_1e21_V_per_m2": -3.54, "asymmetry": 0.96, "isotope": "177Hf", "quadrupole_coupling_size_MHz": 288, "highest_NQR_line_MHz": 55.6}, "Te": {"Vzz_1e21_V_per_m2": 6.01, "asymmetry": 0.35}, "S1": {"Vzz_1e21_V_per_m2": -11.0, "asymmetry": 0.03, "Vzz_axis": "towards a neighbouring Hf", "isotope": "33S", "quadrupole_coupling_size_MHz": 18.4, "highest_NQR_line_MHz": 9.19}, "S2": {"Vzz_1e21_V_per_m2": 10.3, "asymmetry": 0.17, "Vzz_axis": "towards a neighbouring Te", "isotope": "33S", "quadrupole_coupling_size_MHz": 17.3, "highest_NQR_line_MHz": 8.7}}}, "ground_state": {"method": "r²SCAN+rVV10", "program": "dft", "energy_above_hull_meV_per_atom": 72, "magnetic_order": "none"}, "notes_on_the_results": {"notes": ["By Löwdin's projections, S1's p orbital along the axis of Vzz holds 1.70 electrons, and the two across it 1.43 each on average; S2's p orbital along the axis of Vzz holds 1.37 electrons, and the two across it 1.62 each on average. These counts move charge from anions to cations, so they compare only between sites with like neighbours, and to about 0.03 electron. In our tests such counts followed large changes of a gradient, but not always those of about 10%.", "Where the asymmetry is near 1, Vzz's sign and axis say little."]}, "run_times": {"this_property": ["r²SCAN+rVV10 single point with electric field gradients (6 atoms, 280 k-points): 16 s on 4 vCPUs (AMD EPYC).", "r²SCAN+rVV10 single point (6 atoms, 280 k-points): 19 s on 4 vCPUs (AMD EPYC).", "Together these used 2.3 vCPU-minutes."]}}